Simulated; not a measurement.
{"material": "amorphous SiO₂/largely crystalline HfO₂ with an oxide layer of 75% In and 25% Sr", "family": "dipole layers between amorphous silica and largely crystalline hafnia", "design": {"dopant": "In", "codopant": "Sr", "share": 25}, "added_cations_1e14_per_cm2": {"In": 5.44, "Sr": 1.81}, "method": "Learned potentials made this structure. NEP89 quenched the two films, and PET-MAD relaxed them, and then, with every mass set to 25 u, melted the middle of the stack at 5000 K, held it at 3200 K for 4.5 ps, cooled it to 1400 K in 9 ps and then to 100 K, and relaxed it. r²SCAN at 500 eV (PAW, Γ point, dipole correction) then relaxed it for up to 12 steps, towards 0.12 eV/Å. Atoms tagged 0 stayed where the potentials put them, and those tagged 2 moved as one body. The undoped stacks' and crystalline oxides' values were calculated beforehand in the DFT code, with the same PAW files. A threshold shift is the vacuum step of a blank, which is the same stack with a layer of HfO₂, less this stack's.", "check_against_measurements": "This method missed its check: for six elements, differences between mean shifts were 0.32 V off, where 0.25 was allowed and predicting no change gives 0.44. That supports a large change's direction, and not its size. The other quantities are unchecked. No measured shift was compared for In. Measured with Sr alone, in other stacks: the most negative of five caps of unknown dose (Kirsch et al., Applied Physics Letters, 2008), whose shifts were 0.25 to 0.6 V in size (Sivasubramani et al., VLSI Symposium 2007).", "limits": "There is no silicon channel, gate metal or fixed charge, and the layer was put at the interface by hand. The potentials have no explicit long-range electrostatics. PET-MAD's energies favour large dipoles more than r²SCAN's do, so it probably exaggerates differences between layers. The slab's free faces can set its gap. The melt's height is fixed by an assumed volume for each oxide, which the added thickness mostly repeats.", "note": "This is one small glass. Its step scatters from glass to glass by 0.6 to 1.2 V, depending on the layer, so only the mean of many is a prediction. A state's shares are as the DFT code divides it among the atoms, and another division would give other shares.", "zero_of_the_shifts": "The blank only adds HfO₂ to HfO₂, which should shift nothing, yet its vacuum step lies 0.26 ± 0.05 V from that of the stack with no layer, for an unknown cause. So the zero of these shifts is unsure by about that much, and those from the blank were mostly more negative than the measured ones.", "threshold_shift_of_all_cells_V": {"mean": -0.549, "standard_error": 0.076, "cells": 127, "mean_from_the_stack_with_no_layer": -0.278}, "r2SCAN": {"vacuum_step_hafnia_less_silica_eV": -1.15, "slab_gap_eV": 2.586, "highest_filled_state_shares": {"Si": 0.0, "O": 0.95, "Hf": 0.01, "In": 0.03, "Sr": 0.01}, "lowest_empty_state_shares": {"Si": 0.05, "O": 0.51, "Hf": 0.01, "In": 0.43, "Sr": 0.0}, "threshold_shift_V": -0.098, "largest_force_left_eV_per_angstrom": 0.052, "dopants": {"In": {"effective_coordination_number": 4.39, "oxygen_bond_angstrom": 2.102, "share_of_its_oxygens_on_Si": 0.43, "share_of_its_oxygens_on_Hf": 0.52}, "Sr": {"effective_coordination_number": 5.88, "oxygen_bond_angstrom": 2.538, "share_of_its_oxygens_on_Si": 0.5, "share_of_its_oxygens_on_Hf": 0.42}}, "Si_O_Si_bridges": 43, "oxygens_on_one_Si": 10, "O_O_bonds": 0}, "structure_from_the_learned_potentials": {"cell_angstrom": [10.5, 10.5, 29.0], "elements": "Si O O O O O O Si O Si O O Si O Si Si O O O O O O O Si O Si Si Si O Si O O Si O Si O O O Si Si O O O O O O Si Si O O O O O O Si Si O O O O O Si Si O O O O Si O Si O Si Hf O O Hf O O Hf Hf Hf O O Hf O O Hf O O O O O O Hf Hf O O Hf O O O O O O O O Hf O O Hf O O Hf Hf O O Hf O O O O O O Hf O Hf O O O Hf O O O Hf Hf Hf Hf O O O O O Hf Hf O O O O In O Sr O O In O Sr In In O In O In O", "tags": "1110101010101110100110010101011000111110100101100001110011010011010000012111122211122211212122121112111211122212212212112221211112122121212122221111111111111111111", "positions_angstrom": [[9.742, 5.339, 12.876], [3.087, 9.146, 11.673], [0.97, 2.533, 14.525], [4.388, 4.452, 6.134], [0.704, 4.62, 12.903], [7.135, 4.186, 6.067], [1.221, 0.237, 10.863], [8.097, 5.47, 6.442], [7.214, 2.242, 12.205], [2.338, 1.19, 5.878], [6.469, 1.532, 9.879], [5.652, 2.505, 7.511], [6.028, 7.75, 9.628], [7.277, 6.692, 9.756], [7.646, 3.0, 13.64], [0.326, 8.301, 8.503], [8.67, 8.713, 12.141], [5.387, 7.601, 8.111], [7.51, 8.94, 7.045], [4.361, 0.931, 11.994], [4.156, 6.814, 13.273], [2.685, 3.723, 7.846], [7.8, 0.941, 7.636], [0.176, 1.469, 10.595], [9.202, 10.196, 5.49], [6.532, 2.872, 10.876], [0.176, 9.542, 5.821], [1.108, 3.019, 13.011], [9.549, 5.746, 5.741], [3.748, 2.282, 11.327], [9.54, 6.194, 11.487], [5.148, 8.707, 5.85], [6.307, 1.23, 8.283], [0.181, 9.492, 7.435], [1.708, 9.215, 10.865], [9.818, 6.509, 14.013], [9.663, 8.204, 9.664], [5.054, 7.244, 10.812], [7.336, 5.214, 9.151], [5.132, 10.328, 6.106], [8.564, 4.281, 13.19], [1.743, 5.409, 5.906], [5.978, 4.854, 8.348], [0.074, 2.269, 12.001], [0.517, 6.892, 7.713], [3.352, 1.995, 9.763], [5.37, 7.389, 12.421], [0.481, 6.482, 6.139], [0.49, 7.967, 5.353], [2.345, 2.781, 5.421], [3.814, 0.568, 5.561], [6.549, 9.253, 9.823], [1.692, 8.605, 9.367], [9.239, 0.884, 10.24], [2.765, 4.144, 6.276], [6.256, 7.944, 6.781], [7.469, 4.036, 10.268], [6.738, 6.722, 12.984], [8.501, 5.274, 8.018], [5.014, 3.316, 11.203], [6.557, 0.323, 5.443], [7.849, 10.387, 6.374], [4.155, 9.956, 12.627], [0.714, 8.246, 11.77], [1.267, 0.123, 5.249], [0.852, 2.408, 9.433], [5.297, 0.058, 7.732], [2.272, 2.344, 8.591], [1.971, 1.234, 7.462], [5.749, 4.013, 6.957], [7.004, 6.656, 6.162], [9.707, 7.79, 11.255], [10.015, 2.234, 23.316], [4.222, 9.073, 18.042], [7.198, 3.94, 20.078], [0.61, 5.572, 19.647], [9.518, 2.245, 18.162], [3.617, 3.983, 23.743], [2.175, 7.482, 22.221], [4.766, 5.731, 23.309], [3.137, 4.104, 18.105], [2.007, 0.467, 20.067], [7.142, 7.46, 20.018], [10.014, 5.733, 23.325], [6.015, 5.732, 21.724], [6.057, 0.481, 23.69], [0.575, 2.236, 19.578], [9.901, 3.933, 19.865], [8.866, 7.485, 23.751], [1.553, 5.399, 17.861], [8.869, 0.49, 23.751], [10.005, 0.5, 19.83], [8.867, 3.982, 23.746], [4.764, 9.229, 23.315], [0.676, 9.328, 19.633], [0.765, 9.227, 21.739], [7.218, 0.573, 20.055], [8.461, 4.064, 18.371], [6.325, 3.523, 14.466], [0.808, 3.985, 23.689], [6.993, 9.306, 18.056], [2.591, 2.862, 12.294], [6.38, 8.285, 15.312], [3.293, 9.23, 21.927], [9.47, 8.81, 18.721], [3.586, 9.909, 14.122], [2.673, 7.475, 17.574], [8.544, 2.235, 21.927], [0.809, 0.484, 23.689], [7.43, 7.484, 22.218], [6.896, 2.479, 17.812], [3.617, 7.482, 23.742], [10.016, 9.233, 23.326], [5.558, 5.838, 19.603], [8.544, 9.236, 21.94], [3.289, 5.732, 21.926], [8.601, 0.219, 18.332], [0.772, 2.232, 21.734], [4.66, 3.798, 19.435], [3.698, 7.611, 15.931], [0.763, 5.736, 21.738], [3.296, 2.231, 21.933], [6.058, 3.988, 23.69], [5.989, 2.244, 19.656], [3.618, 0.48, 23.746], [5.641, 9.175, 19.612], [9.45, 6.008, 18.525], [4.677, 0.648, 19.554], [4.641, 7.541, 20.098], [7.432, 0.485, 22.223], [1.544, 7.442, 19.891], [8.542, 5.735, 21.936], [6.057, 7.478, 23.685], [8.018, 7.487, 18.068], [7.428, 3.985, 22.218], [3.175, 0.405, 18.241], [4.764, 2.232, 23.322], [6.867, 5.699, 18.007], [6.018, 2.238, 21.739], [3.998, 5.986, 18.222], [0.808, 7.484, 23.699], [6.018, 9.228, 21.732], [2.179, 3.981, 22.217], [2.181, 0.481, 22.218], [9.37, 0.247, 16.568], [4.126, 3.864, 16.431], [5.55, 9.101, 12.544], [8.59, 7.282, 16.183], [9.892, 2.105, 15.832], [1.94, 3.995, 20.068], [2.108, 7.729, 13.997], [1.191, 7.326, 16.205], [2.074, 2.208, 18.084], [8.025, 7.828, 14.2], [4.469, 0.836, 16.614], [5.346, 5.905, 15.244], [4.816, 9.398, 15.816], [7.763, 10.284, 10.999], [8.343, 1.878, 14.504], [10.225, 5.976, 16.175], [9.335, 4.154, 16.448], [5.607, 2.488, 16.099], [1.764, 9.444, 17.945]]}, "structure_after_r2SCAN": {"cell_angstrom": [10.5, 10.5, 29.0], "elements": "Si O O O O O O Si O Si O O Si O Si Si O O O O O O O Si O Si Si Si O Si O O Si O Si O O O Si Si O O O O O O Si Si O O O O O O Si Si O O O O O Si Si O O O O Si O Si O Si Hf O O Hf O O Hf Hf Hf O O Hf O O Hf O O O O O O Hf Hf O O Hf O O O O O O O O Hf O O Hf O O Hf Hf O O Hf O O O O O O Hf O Hf O O O Hf O O O Hf Hf Hf Hf O O O O O Hf Hf O O O O In O Sr O O In O Sr In In O In O In O", "tags": "1110101010101110100110010101011000111110100101100001110011010011010000012111122211122211212122121112111211122212212212112221211112122121212122221111111111111111111", "positions_angstrom": [[9.889, 5.431, 12.788], [3.187, 9.265, 11.555], [1.02, 2.667, 14.435], [4.388, 4.452, 6.134], [0.822, 4.682, 12.719], [7.135, 4.186, 6.067], [1.238, 0.262, 10.76], [8.097, 5.47, 6.442], [7.266, 2.354, 12.208], [2.338, 1.19, 5.878], [6.504, 1.549, 9.873], [5.652, 2.505, 7.511], [6.054, 7.763, 9.602], [7.296, 6.706, 9.731], [7.595, 3.286, 13.556], [0.326, 8.301, 8.503], [8.787, 8.808, 12.128], [5.387, 7.601, 8.111], [7.51, 8.94, 7.045], [4.506, 1.026, 11.886], [4.259, 6.985, 13.268], [2.685, 3.723, 7.846], [7.8, 0.941, 7.636], [0.183, 1.493, 10.559], [9.202, 10.196, 5.49], [6.583, 2.906, 10.845], [0.176, 9.542, 5.821], [1.183, 3.091, 12.906], [9.549, 5.746, 5.741], [3.824, 2.354, 11.255], [9.619, 6.273, 11.411], [5.148, 8.707, 5.85], [6.307, 1.23, 8.283], [0.181, 9.492, 7.435], [1.784, 9.263, 10.785], [10.011, 6.607, 13.902], [9.68, 8.278, 9.661], [5.095, 7.281, 10.8], [7.342, 5.225, 9.139], [5.132, 10.328, 6.106], [8.726, 4.361, 13.115], [1.743, 5.409, 5.906], [5.978, 4.854, 8.348], [0.132, 2.276, 11.973], [0.517, 6.892, 7.713], [3.38, 2.003, 9.724], [5.474, 7.482, 12.385], [0.481, 6.482, 6.139], [0.49, 7.967, 5.353], [2.345, 2.781, 5.421], [3.814, 0.568, 5.561], [6.596, 9.264, 9.746], [1.728, 8.593, 9.317], [9.227, 0.931, 10.242], [2.765, 4.144, 6.276], [6.256, 7.944, 6.781], [7.534, 4.051, 10.238], [6.857, 6.841, 12.921], [8.501, 5.274, 8.018], [5.069, 3.402, 11.106], [6.557, 0.323, 5.443], [7.849, 10.387, 6.374], [4.273, 10.057, 12.504], [0.815, 8.311, 11.728], [1.267, 0.123, 5.249], [0.85, 2.447, 9.41], [5.297, 0.058, 7.732], [2.272, 2.344, 8.591], [1.971, 1.234, 7.462], [5.749, 4.013, 6.957], [7.004, 6.656, 6.162], [9.801, 7.866, 11.243], [10.308, 2.545, 23.135], [4.463, 9.367, 17.9], [7.476, 4.251, 19.916], [0.872, 5.864, 19.472], [9.8, 2.535, 17.986], [3.91, 4.294, 23.562], [2.468, 7.792, 22.04], [5.058, 6.042, 23.128], [3.426, 4.388, 17.993], [2.287, 0.768, 19.886], [7.41, 7.762, 19.843], [10.306, 6.044, 23.144], [6.308, 6.043, 21.543], [6.35, 0.792, 23.509], [0.855, 2.53, 19.4], [10.18, 4.225, 19.685], [9.158, 7.795, 23.57], [1.805, 5.656, 17.68], [9.162, 0.801, 23.57], [10.28, 0.803, 19.659], [9.159, 4.293, 23.565], [5.057, 9.539, 23.134], [0.946, 9.641, 19.456], [1.058, 9.537, 21.558], [7.484, 0.887, 19.882], [8.709, 4.361, 18.23], [6.258, 3.943, 14.178], [1.101, 4.296, 23.508], [7.24, 9.601, 17.901], [2.668, 2.898, 12.227], [6.587, 8.506, 15.23], [3.586, 9.541, 21.746], [9.728, 9.105, 18.568], [3.727, 10.059, 14.0], [2.884, 7.772, 17.469], [8.837, 2.545, 21.746], [1.102, 0.794, 23.508], [7.723, 7.794, 22.036], [7.171, 2.791, 17.682], [3.91, 7.792, 23.561], [10.309, 9.543, 23.145], [5.827, 6.147, 19.446], [8.836, 9.546, 21.759], [3.582, 6.042, 21.745], [8.84, 0.493, 18.2], [1.064, 2.543, 21.553], [4.926, 4.125, 19.349], [3.876, 7.886, 15.822], [1.056, 6.047, 21.556], [3.589, 2.541, 21.752], [6.351, 4.299, 23.508], [6.24, 2.56, 19.492], [3.91, 0.79, 23.564], [5.892, 9.489, 19.445], [9.704, 6.305, 18.369], [4.944, 0.978, 19.344], [4.911, 7.846, 19.939], [7.724, 0.795, 22.042], [1.815, 7.743, 19.676], [8.835, 6.045, 21.755], [6.35, 7.789, 23.504], [8.272, 7.792, 17.898], [7.721, 4.295, 22.036], [3.438, 0.723, 18.03], [5.057, 2.542, 23.141], [7.118, 6.001, 17.839], [6.311, 2.549, 21.558], [4.256, 6.28, 18.061], [1.1, 7.794, 23.518], [6.311, 9.538, 21.551], [2.472, 4.292, 22.036], [2.473, 0.791, 22.037], [9.483, 0.504, 16.386], [4.496, 4.034, 16.416], [5.677, 9.209, 12.419], [8.866, 7.555, 16.032], [9.922, 2.383, 15.715], [2.213, 4.303, 19.899], [2.238, 7.977, 13.954], [1.347, 7.661, 16.152], [2.352, 2.516, 17.923], [8.174, 7.947, 14.105], [4.74, 1.099, 16.405], [5.476, 6.119, 15.267], [5.03, 9.642, 15.674], [7.769, 10.278, 10.961], [8.031, 2.267, 14.735], [10.475, 6.216, 16.065], [9.477, 4.447, 16.273], [5.985, 2.699, 15.888], [2.014, 9.78, 17.763]]}, "run_times": ["melt and quench of 2 cells with the learned potential PET-MAD, 64 runs (163 atoms): 2,027 to 4,912 s each on 4 vCPUs (AMD EPYC, Intel Xeon).", "r²SCAN relaxation, 127 runs (163 atoms): 136 to 1,043 s each on 16 vCPUs (AMD EPYC, Intel Xeon).", "HSE06 single point, 4 runs (163 atoms): 420 to 833 s each on 16 vCPUs (AMD EPYC, Intel Xeon)."]}